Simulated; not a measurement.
{"material": "amorphous Si₆₄Ca₂₈B₈ oxide", "family": "silicate glasses and oxynitrides", "design": {"base": "Si", "second": "B", "second_percent": 8, "third": "Ca", "third_percent": 28, "fourth": null, "fourth_percent": 0, "nitrogen": 0}, "nominal_atomic_percent": {"B": 2.99, "Ca": 10.45, "O": 62.69, "Si": 23.88}, "method": "One cell of this glass, which learned potentials quenched from the melt and DFT then relaxed. One cell's values scatter about the glass's. Springs kept the hot anions from pairing. So fast a quench leaves more disorder than a real glass has, and the composition may really crystallise or unmix. VASP then calculated the cells in r²SCAN+rVV10 at one k-point, without spin. A cell counts as relaxed if no force is over 0.15 eV/Å. A learned potential proposes how the ions follow a strain or a field, and directions in which it slides are pinned. That can leave one cell's modulus a fifth too high. The moduli are Voigt's averages, an upper bound. Neighbours are counted within 1.32 times the cation's usual distance to its three nearest anions, and their means are over the cations. The mean bond length averages each kind of bond's median. The formation energy is from the elements' crystals and molecules, whose runs had their own cutoff and k-meshes, with no correction. The electrons' responses are plain r²SCAN's. The spectrum is of independent electrons on a finer mesh, with the empty bands raised by HSE06's shift. Tauc's line is fitted where α is 30,000 to 200,000 per cm, and no gap is given where it ends well below the cells' lowest transitions. The index is at 633 nm, from ε∞ in a finite field, with that spectrum's dispersion.", "check_against_measurements": {"summary": "Against measurements on dense films and bulk glasses of oxides and oxynitrides, this method's mean error, and its root-mean-square error in a change, were: density 1% low and 5% (45 cases); Young's modulus 18% low and 21% (29 cases); index 1% high and 3% (34 cases); dielectric constant κ 3% low and 37% (76 cases); Tauc gap 13% low and 23% (31 cases, and 1 with no value). Over amorphous materials of all sorts, they were 1% high and 2% for 50 bond lengths, and 1% high and 13% for 53 coordination numbers. No formation energy or thermal conductivity was compared.", "properties": {"density": {"bar": "met", "least_change_taken_as_resolved": "12%"}, "Young's modulus": {"bar": "missed, with an error in a change of 21% (23% among films), against a bar of 11% and 64% for predicting no change", "least_change_taken_as_resolved": "26%"}, "refractive index": {"bar": "missed, with an error in a change of 4.1% among films, against a bar of 3.5% and 19% for predicting no change", "least_change_taken_as_resolved": "7%"}, "dielectric constant κ": {"bar": "missed, with an error in a change of 37% (45% among films), against a bar of 15% and 90% for predicting no change", "least_change_taken_as_resolved": "45%"}, "Tauc gap": {"bar": "missed, with an error in a change of 23%, against a bar of 9% and 39% for predicting no change", "least_change_taken_as_resolved": "26%"}, "mean bond length": {"bar": "missed, with an error in a change of 2.7% among films, against a bar of 2% and 22% for predicting no change", "least_change_taken_as_resolved": "4%"}, "mean coordination number": {"bar": "missed, with an error in a change of 13% (15% among films), against a bar of 10% and 69% for predicting no change", "least_change_taken_as_resolved": "17%"}}}, "atoms_in_the_cell": {"B": 4, "Ca": 10, "O": 64, "Si": 24}, "density_g_per_cm3": 2.388, "youngs_modulus_gpa": 61.268, "mean_coordination": 4.289, "mean_bond_length_angstrom": 1.844, "formation_energy_ev_per_atom": -3.03, "bulk_modulus_gpa": 33.404, "shear_modulus_gpa": 25.65, "failures": [], "structure_from_the_learned_potential": {"cubic_cell_side_angstrom": 11.451, "positions_angstrom": {"B": [[11.441, 4.963, 8.492], [5.003, 10.344, 6.7], [5.482, 6.646, 8.961], [10.691, 5.379, 4.154]], "Ca": [[1.28, 3.48, 5.999], [7.647, 5.399, 3.875], [6.131, 7.358, 6.067], [3.703, 0.181, 9.404], [4.77, 8.821, 11.085], [10.1, 2.835, 1.842], [3.108, 7.467, 2.639], [4.601, 4.412, 4.225], [5.265, 10.135, 3.713], [2.995, 4.307, 9.211]], "O": [[4.478, 7.28, 8.065], [3.323, 8.993, 4.314], [5.071, 3.888, 7.825], [4.018, 2.643, 2.607], [8.428, 5.921, 10.077], [6.334, 4.932, 5.726], [7.653, 7.819, 2.395], [3.729, 10.725, 6.343], [0.242, 6.929, 10.942], [0.638, 1.621, 5.357], [3.368, 2.066, 8.241], [6.702, 11.015, 1.838], [5.793, 1.905, 0.819], [8.748, 1.221, 1.54], [6.457, 6.033, 8.058], [5.758, 9.564, 5.932], [4.861, 5.74, 9.935], [6.259, 7.647, 9.712], [9.396, 1.684, 8.003], [7.761, 3.735, 7.676], [4.295, 0.134, 2.105], [1.986, 3.781, 10.961], [9.932, 9.072, 4.302], [5.115, 8.667, 1.971], [3.596, 6.86, 0.496], [10.193, 8.4, 6.708], [2.209, 0.741, 3.435], [1.372, 10.476, 5.308], [6.919, 1.555, 8.854], [10.103, 4.936, 0.311], [10.015, 7.395, 1.44], [0.662, 5.976, 1.874], [3.426, 9.416, 9.288], [1.084, 4.436, 7.963], [6.288, 3.875, 2.713], [11.252, 8.774, 9.104], [8.481, 3.264, 10.184], [5.465, 10.96, 7.899], [11.125, 11.345, 3.57], [6.096, 6.439, 0.869], [5.506, 1.69, 6.537], [8.178, 7.239, 5.289], [5.601, 6.667, 3.573], [8.629, 8.15, 8.722], [8.129, 8.28, 11.283], [3.494, 3.285, 5.815], [11.161, 6.321, 8.424], [8.454, 11.144, 3.727], [10.661, 6.578, 4.824], [9.084, 9.937, 1.534], [9.558, 10.533, 8.277], [2.834, 5.333, 3.199], [9.724, 4.751, 3.481], [2.441, 1.476, 0.808], [1.192, 3.388, 2.07], [10.008, 11.313, 5.875], [4.679, 4.26, 0.593], [10.486, 4.249, 9.174], [2.504, 8.533, 6.847], [7.684, 0.243, 6.708], [11.345, 2.167, 0.215], [0.522, 4.762, 4.196], [5.095, 11.054, 11.091], [2.061, 7.204, 9.091]], "Si": [[6.438, 4.6, 7.295], [0.479, 7.338, 9.399], [9.874, 10.689, 4.379], [1.393, 4.814, 2.791], [7.867, 7.438, 9.936], [8.322, 11.288, 2.088], [3.121, 8.18, 8.32], [5.303, 3.203, 1.665], [9.229, 0.252, 7.217], [4.746, 5.814, 0.133], [10.971, 6.286, 0.77], [8.752, 8.389, 1.317], [0.974, 0.387, 4.467], [9.67, 7.797, 5.29], [5.527, 0.317, 0.986], [4.268, 2.649, 7.054], [2.692, 9.629, 5.644], [6.419, 0.777, 7.517], [3.129, 1.294, 2.258], [1.335, 2.725, 0.48], [9.918, 8.96, 8.181], [8.215, 2.57, 8.727], [6.079, 7.395, 2.21], [9.385, 4.626, 10.289]]}}, "structure_relaxed_by_dft": {"cubic_cell_side_angstrom": 11.42, "positions_angstrom": {"B": [[11.397, 4.851, 8.486], [4.93, 10.306, 6.732], [5.506, 6.634, 8.892], [10.691, 5.41, 4.129]], "Ca": [[1.323, 3.461, 5.972], [7.644, 5.369, 3.87], [6.105, 7.357, 6.017], [3.491, 0.102, 9.326], [4.785, 8.804, 11.019], [10.082, 2.836, 1.885], [3.104, 7.503, 2.603], [4.604, 4.406, 4.202], [5.281, 10.134, 3.692], [3.011, 4.277, 9.204]], "O": [[4.499, 7.245, 7.972], [3.353, 8.982, 4.309], [5.06, 3.871, 7.79], [4.0, 2.647, 2.594], [8.429, 5.954, 10.071], [6.329, 4.888, 5.69], [7.663, 7.825, 2.384], [3.632, 10.658, 6.413], [0.244, 6.791, 10.851], [0.664, 1.591, 5.388], [3.37, 2.035, 8.217], [6.67, 10.979, 1.724], [5.748, 1.908, 0.778], [8.687, 1.283, 1.519], [6.482, 6.016, 8.004], [5.702, 9.576, 5.93], [4.884, 5.744, 9.884], [6.274, 7.662, 9.625], [9.341, 1.678, 8.066], [7.736, 3.697, 7.676], [4.276, 0.141, 2.089], [1.982, 3.839, 10.976], [9.813, 9.123, 4.3], [5.115, 8.663, 1.957], [3.597, 6.869, 0.473], [10.217, 8.385, 6.67], [2.18, 0.724, 3.415], [1.324, 10.4, 5.257], [6.857, 1.544, 8.923], [10.025, 4.932, 0.385], [10.034, 7.451, 1.375], [0.661, 5.975, 1.875], [3.354, 9.291, 9.258], [1.062, 4.275, 7.984], [6.277, 3.877, 2.683], [11.359, 8.677, 9.038], [8.383, 3.291, 10.218], [5.371, 10.889, 7.962], [11.04, 11.376, 3.559], [6.097, 6.442, 0.852], [5.536, 1.623, 6.569], [8.167, 7.21, 5.293], [5.621, 6.665, 3.569], [8.703, 8.189, 8.732], [8.073, 8.324, 11.257], [3.531, 3.216, 5.766], [11.143, 6.216, 8.325], [8.347, 11.179, 3.692], [10.654, 6.643, 4.727], [9.084, 9.968, 1.535], [9.764, 10.528, 8.266], [2.862, 5.36, 3.172], [9.729, 4.751, 3.474], [2.411, 1.493, 0.803], [1.197, 3.391, 2.097], [9.903, 11.396, 5.843], [4.665, 4.267, 0.568], [10.442, 4.213, 9.238], [2.445, 8.429, 6.802], [7.657, 0.077, 6.901], [11.293, 2.214, 0.226], [0.558, 4.792, 4.208], [4.969, 11.042, 11.007], [2.102, 7.004, 9.008]], "Si": [[6.435, 4.574, 7.261], [0.521, 7.197, 9.316], [9.769, 10.739, 4.366], [1.415, 4.83, 2.79], [7.878, 7.471, 9.9], [8.267, 11.307, 2.04], [3.103, 8.067, 8.26], [5.282, 3.207, 1.636], [9.229, 0.251, 7.27], [4.746, 5.818, 0.111], [10.943, 6.268, 0.764], [8.745, 8.42, 1.302], [0.95, 0.373, 4.455], [9.642, 7.815, 5.261], [5.466, 0.322, 0.921], [4.287, 2.603, 7.033], [2.649, 9.565, 5.63], [6.379, 0.704, 7.617], [3.106, 1.298, 2.251], [1.322, 2.754, 0.49], [10.011, 8.938, 8.155], [8.149, 2.559, 8.774], [6.087, 7.394, 2.198], [9.326, 4.623, 10.323]]}}, "run_times": ["melt and quench on the learned potential PET-MAD-S 1.6 (with VASP's single points, to correct its pressure), 6 runs (99 to 102 atoms): 5,075 to 7,399 s each on 4 vCPUs (AMD EPYC, Intel Xeon).", "r²SCAN+rVV10 relaxation in VASP, 6 runs (99 to 102 atoms): 277 to 1,961 s each on 16 vCPUs (AMD EPYC, Intel Xeon).", "r²SCAN response to a field in VASP, 4 runs (99 to 102 atoms): 780 to 2,984 s each on 16 vCPUs (AMD EPYC, Intel Xeon).", "r²SCAN+rVV10 force constants in VASP, 4 runs (99 to 102 atoms): 518 to 1,382 s each on 16 vCPUs (AMD EPYC, Intel Xeon).", "r²SCAN+rVV10 elastic constants in VASP, 6 runs (99 to 102 atoms): 685 to 1,883 s each on 16 vCPUs (AMD EPYC, Intel Xeon).", "HSE06 levels in VASP, 4 runs (99 to 102 atoms): 203 to 298 s each on 16 vCPUs (AMD EPYC).", "r²SCAN optical spectrum in VASP, 4 runs (99 to 102 atoms): 690 to 926 s each on 16 vCPUs (AMD EPYC)."]}